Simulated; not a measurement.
{"formula": "Ag3Ni2RhO6", "space_group": "C2/m", "property": "band gap", "method": {"name": "HSE06, without phonons or spin–orbit coupling", "program": "dft", "known_error": "In our tests HSE06 and r²SCAN disagreed on which magnets are half-metals, as on Co₂MnSi and Co₂FeSi, and we have no test of one spin's gap against measurement."}, "notes": ["HSE06 exaggerates a metal's splitting of the spins, and can make a half-metal of one that really has no such gap, or no moments.", "The calculation keeps the crystal's symmetry, so it could miss a gap that needs orbitals or charges to order, or atoms to pair.", "Spin–orbit coupling, which is left out, can open a gap in a partly filled 4d or 5d shell.", "An atomic sphere holds only a third to three quarters of a 4d or 5d ion's spin.", "The remaining notes are on the crystal's structure and ground state.", "r²SCAN+U can choose the wrong magnetic order, or give one to a crystal that really has none."], "caution": "The crystal's structure or ground state is in some doubt; see the notes after the results.", "values": {"band_gap_eV": 0.0, "gap_of_one_spin_eV": 2.84, "sizes_of_the_largest_moments_within_atomic_spheres_μB": {"Ni": 1.51, "Rh": 0.61}}, "structure": {"cell": {"a": 5.203, "b": 9.019, "c": 6.404, "beta": 105.75}, "sites": [["Ag", "2a", 0, 0, 0], ["Ag", "4g", 0, 0.3354, 0], ["Ni", "4h", 0, 0.1666, 0.5], ["Rh", "2d", 0, 0.5, 0.5], ["O", "4i", 0.1161, 0, 0.3352], ["O", "8j", 0.1099, 0.3357, 0.336]], "relaxed_in": "r²SCAN+U (U = 2.4 eV on Ni)", "starting_structure": "a guess, made by putting other elements into another crystal's structure, and relaxing or resizing it with learned potentials"}, "ground_state": {"method": "r²SCAN+U", "program": "dft", "energy_above_hull_meV_per_atom": 0, "band_gap_eV": 0.0, "magnetic_order": "ferrimagnetic"}, "notes_on_the_results": {"notes": ["It is a half-metal in HSE06: the minority spin has a gap of 2.84 eV, with the Fermi level about 0.6 eV above the gap's lower edge.", "In r²SCAN+U it is a half-metal too.", "The remaining notes are on the crystal's structure and ground state.", "The crystal comes out as a metal with its U, which suits insulators: a U favours moments, and an order of charges or orbitals that would open a gap can be missed.", "The ground state leaves out spin–orbit coupling, which is strong on Rh, and can change or remove the moments, and with them the order and any gap."]}, "run_times": {"this_property": ["HSE06 single point with band energies, 2 runs (12 atoms, 100 k-points, bands at 13 k-points, spin-polarised): 1.7 to 1.9 min each on 16 vCPUs (AMD EPYC).", "PBEsol+U single point, 6 runs (12 atoms, 18 k-points, spin-polarised): 8 to 11 s each on 4 vCPUs (AMD EPYC), summing to 56 s.", "PBEsol+U search for the lowest filling of the orbitals (12 atoms, 18 k-points, spin-polarised, light settings): 15 s on 4 vCPUs (AMD EPYC).", "Together these used 62 vCPU-minutes."]}}